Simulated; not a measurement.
{"formula": "KNaGeO3", "space_group": "Pna2_1", "property": "infrared spectrum", "method": {"name": "r²SCAN, from the harmonic vibrations at Γ and the Born charges", "program": "dft", "known_error": "In our tests of r²SCAN on 200 measured infrared and Raman lines of 41 crystals, half of the frequencies were within 1.6% and nine in ten within 7%, soft ones worst, but no intensity was compared with a measurement."}, "notes": ["By symmetry, the optical modes are 18A2, seen in Raman spectra alone; and 17A1 + 17B1 + 17B2, seen in both Raman and infrared spectra.", "Only a few kinds of bond are examined in naming a mode's motion, so it may also stretch others.", "The lines are at their harmonic, transverse frequencies. Stability away from Γ wasn't calculated. Intensities are areas, averaged over directions and for a mole of the formula as it's written. A relative one has the largest as 100, and is null where symmetry forbids the line. Brackets give the direction of the field that is absorbed. Only the main shares of the kinetic energy are given.", "The remaining notes are on the crystal's structure and ground state.", "The gap in r²SCAN is typically 20 to 30% too narrow, by our tests."], "values": {"infrared_active_lines": 51, "strongest_line_cm-1": 721, "its_intensity_km_per_mol": 373, "total_intensity_km_per_mol": 2361, "highest_polar_longitudinal_frequency_cm-1": 868, "lines": [{"frequency_cm-1": 55, "symmetry": "B2 (∥ b)", "relative_intensity": 0, "raman_active": true, "kinetic_energy": "Ge 40%, O 31%, Na 25%"}, {"frequency_cm-1": 66, "symmetry": "A1 (∥ c)", "relative_intensity": 0, "raman_active": true, "kinetic_energy": "K 43%, O 41%"}, {"frequency_cm-1": 71, "symmetry": "A2", "relative_intensity": null, "raman_active": true, "kinetic_energy": "Ge 46%, O 27%, K 21%"}, {"frequency_cm-1": 76, "symmetry": "B1 (∥ a)", "relative_intensity": 6, "raman_active": true, "kinetic_energy": "O 68%, Na 16%"}, {"frequency_cm-1": 86, "symmetry": "B2 (∥ b)", "relative_intensity": 0, "raman_active": true, "kinetic_energy": "K 83%"}, {"frequency_cm-1": 91, "symmetry": "A2", "relative_intensity": null, "raman_active": true, "kinetic_energy": "K 69%"}, {"frequency_cm-1": 93, "symmetry": "B1 (∥ a)", "relative_intensity": 0, "raman_active": true, "kinetic_energy": "K 86%"}, {"frequency_cm-1": 96, "symmetry": "A1 (∥ c)", "relative_intensity": 2, "raman_active": true, "kinetic_energy": "K 56%, O 23%"}, {"frequency_cm-1": 101, "symmetry": "B1 (∥ a)", "relative_intensity": 10, "raman_active": true, "kinetic_energy": "K 73%, Ge 15%"}, {"frequency_cm-1": 111, "symmetry": "B1 (∥ a)", "relative_intensity": 3, "raman_active": true, "kinetic_energy": "K 68%, Ge 18%"}, {"frequency_cm-1": 116, "symmetry": "A1 (∥ c)", "relative_intensity": 8, "raman_active": true, "kinetic_energy": "K 76%"}, {"frequency_cm-1": 119, "symmetry": "A1 (∥ c)", "relative_intensity": 9, "raman_active": true, "kinetic_energy": "K 79%"}, {"frequency_cm-1": 124, "symmetry": "A2", "relative_intensity": null, "raman_active": true, "kinetic_energy": "O 47%, K 28%, Na 19%"}, {"frequency_cm-1": 132, "symmetry": "A2", "relative_intensity": null, "raman_active": true, "kinetic_energy": "O 36%, K 26%, Ge 21%"}, {"frequency_cm-1": 135, "symmetry": "B2 (∥ b)", "relative_intensity": 0, "raman_active": true, "kinetic_energy": "K 42%, O 33%"}, {"frequency_cm-1": 153, "symmetry": "B1 (∥ a)", "relative_intensity": 3, "raman_active": true, "kinetic_energy": "Ge 34%, K 34%, O 32%"}, {"frequency_cm-1": 155, "symmetry": "B2 (∥ b)", "relative_intensity": 20, "raman_active": true, "kinetic_energy": "K 76%"}, {"frequency_cm-1": 156, "symmetry": "B2 (∥ b)", "relative_intensity": 0, "raman_active": true, "kinetic_energy": "K 51%, O 35%"}, {"frequency_cm-1": 160, "symmetry": "A2", "relative_intensity": null, "raman_active": true, "kinetic_energy": "K 75%, O 15%"}, {"frequency_cm-1": 161, "symmetry": "A1 (∥ c)", "relative_intensity": 0, "raman_active": true, "kinetic_energy": "Na 44%, O 31%, Ge 21%"}, {"frequency_cm-1": 162, "symmetry": "A2", "relative_intensity": null, "raman_active": true, "kinetic_energy": "K 52%, O 17%, Ge 16%"}, {"frequency_cm-1": 168, "symmetry": "A1 (∥ c)", "relative_intensity": 3, "raman_active": true, "kinetic_energy": "O 61%"}, {"frequency_cm-1": 181, "symmetry": "A2", "relative_intensity": null, "raman_active": true, "kinetic_energy": "O 32%, Ge 31%, Na 23%"}, {"frequency_cm-1": 183, "symmetry": "B2 (∥ b)", "relative_intensity": 0, "raman_active": true, "kinetic_energy": "Na 44%, O 26%, Ge 17%"}, {"frequency_cm-1": 191, "symmetry": "B1 (∥ a)", "relative_intensity": 0, "raman_active": true, "kinetic_energy": "O 56%, Na 30%"}, {"frequency_cm-1": 197, "symmetry": "A2", "relative_intensity": null, "raman_active": true, "kinetic_energy": "Na 75%"}, {"frequency_cm-1": 197, "symmetry": "B1 (∥ a)", "relative_intensity": 0, "raman_active": true, "kinetic_energy": "Na 73%, O 16%"}, {"frequency_cm-1": 198, "symmetry": "A1 (∥ c)", "relative_intensity": 2, "raman_active": true, "kinetic_energy": "Na 78%"}, {"frequency_cm-1": 212, "symmetry": "B1 (∥ a)", "relative_intensity": 0, "raman_active": true, "kinetic_energy": "Na 50%, O 33%, Ge 16%"}, {"frequency_cm-1": 213, "symmetry": "B2 (∥ b)", "relative_intensity": 0, "raman_active": true, "kinetic_energy": "Na 46%, O 43%"}, {"frequency_cm-1": 213, "symmetry": "A1 (∥ c)", "relative_intensity": 0, "raman_active": true, "kinetic_energy": "O 53%, Na 39%"}, {"frequency_cm-1": 224, "symmetry": "A2", "relative_intensity": null, "raman_active": true, "kinetic_energy": "O 41%, Na 38%, Ge 19%"}, {"frequency_cm-1": 233, "symmetry": "B2 (∥ b)", "relative_intensity": 0, "raman_active": true, "kinetic_energy": "Na 55%, O 35%"}, {"frequency_cm-1": 234, "symmetry": "B1 (∥ a)", "relative_intensity": 23, "raman_active": true, "kinetic_energy": "Na 71%, O 24%"}, {"frequency_cm-1": 241, "symmetry": "A1 (∥ c)", "relative_intensity": 1, "raman_active": true, "kinetic_energy": "Na 48%, O 35%, Ge 16%"}, {"frequency_cm-1": 245, "symmetry": "B2 (∥ b)", "relative_intensity": 11, "raman_active": true, "kinetic_energy": "Na 71%, O 15%"}, {"frequency_cm-1": 252, "symmetry": "A2", "relative_intensity": null, "raman_active": true, "kinetic_energy": "Na 80%"}, {"frequency_cm-1": 262, "symmetry": "B1 (∥ a)", "relative_intensity": 0, "raman_active": true, "kinetic_energy": "O 60%, Ge 22%, Na 18%"}, {"frequency_cm-1": 269, "symmetry": "B2 (∥ b)", "relative_intensity": 0, "raman_active": true, "kinetic_energy": "O 68%, Ge 18%"}, {"frequency_cm-1": 271, "symmetry": "A1 (∥ c)", "relative_intensity": 14, "raman_active": true, "kinetic_energy": "O 41%, Na 31%, Ge 27%"}, {"frequency_cm-1": 274, "symmetry": "A2", "relative_intensity": null, "raman_active": true, "kinetic_energy": "O 66%, Ge 24%"}, {"frequency_cm-1": 288, "symmetry": "A1 (∥ c)", "relative_intensity": 56, "raman_active": true, "kinetic_energy": "O 63%, Ge 23%"}, {"frequency_cm-1": 289, "symmetry": "A2", "relative_intensity": null, "raman_active": true, "kinetic_energy": "O 76%, Ge 21%"}, {"frequency_cm-1": 309, "symmetry": "B1 (∥ a)", "relative_intensity": 26, "raman_active": true, "kinetic_energy": "O 74%"}, {"frequency_cm-1": 318, "symmetry": "B2 (∥ b)", "relative_intensity": 11, "raman_active": true, "kinetic_energy": "O 85%"}, {"frequency_cm-1": 320, "symmetry": "A2", "relative_intensity": null, "raman_active": true, "kinetic_energy": "O 92%"}, {"frequency_cm-1": 320, "symmetry": "A1 (∥ c)", "relative_intensity": 12, "raman_active": true, "kinetic_energy": "O 89%"}, {"frequency_cm-1": 343, "symmetry": "A1 (∥ c)", "relative_intensity": 4, "raman_active": true, "kinetic_energy": "O 73%, Ge 24%"}, {"frequency_cm-1": 344, "symmetry": "B2 (∥ b)", "relative_intensity": 0, "raman_active": true, "kinetic_energy": "O 57%, Ge 40%"}, {"frequency_cm-1": 346, "symmetry": "B1 (∥ a)", "relative_intensity": 0, "raman_active": true, "kinetic_energy": "O 60%, Ge 39%"}, {"frequency_cm-1": 362, "symmetry": "A2", "relative_intensity": null, "raman_active": true, "kinetic_energy": "O 76%, Ge 20%"}, {"frequency_cm-1": 393, "symmetry": "B2 (∥ b)", "relative_intensity": 27, "raman_active": true, "kinetic_energy": "O 80%, Ge 18%"}, {"frequency_cm-1": 421, "symmetry": "B1 (∥ a)", "relative_intensity": 0, "raman_active": true, "kinetic_energy": "O 84%"}, {"frequency_cm-1": 463, "symmetry": "A2", "relative_intensity": null, "raman_active": true, "kinetic_energy": "O 77%, Ge 23%", "motion": "stretches Ge–O"}, {"frequency_cm-1": 464, "symmetry": "A1 (∥ c)", "relative_intensity": 42, "raman_active": true, "kinetic_energy": "O 77%, Ge 22%", "motion": "stretches Ge–O"}, {"frequency_cm-1": 556, "symmetry": "B2 (∥ b)", "relative_intensity": 4, "raman_active": true, "kinetic_energy": "O 81%, Ge 19%", "motion": "stretches Ge–O"}, {"frequency_cm-1": 558, "symmetry": "B1 (∥ a)", "relative_intensity": 27, "raman_active": true, "kinetic_energy": "O 80%, Ge 19%", "motion": "stretches Ge–O"}, {"frequency_cm-1": 691, "symmetry": "A1 (∥ c)", "relative_intensity": 75, "raman_active": true, "kinetic_energy": "O 94%", "motion": "stretches Ge–O"}, {"frequency_cm-1": 691, "symmetry": "A2", "relative_intensity": null, "raman_active": true, "kinetic_energy": "O 94%", "motion": "stretches Ge–O"}, {"frequency_cm-1": 721, "symmetry": "B1 (∥ a)", "relative_intensity": 100, "raman_active": true, "kinetic_energy": "O 85%", "motion": "stretches Ge–O"}, {"frequency_cm-1": 727, "symmetry": "B2 (∥ b)", "relative_intensity": 0, "raman_active": true, "kinetic_energy": "O 84%, Ge 16%", "motion": "stretches Ge–O"}, {"frequency_cm-1": 772, "symmetry": "A1 (∥ c)", "relative_intensity": 1, "raman_active": true, "kinetic_energy": "O 84%, Ge 16%", "motion": "stretches Ge–O"}, {"frequency_cm-1": 778, "symmetry": "A2", "relative_intensity": null, "raman_active": true, "kinetic_energy": "O 86%", "motion": "stretches Ge–O"}, {"frequency_cm-1": 783, "symmetry": "B2 (∥ b)", "relative_intensity": 55, "raman_active": true, "kinetic_energy": "O 91%", "motion": "stretches Ge–O"}, {"frequency_cm-1": 794, "symmetry": "B1 (∥ a)", "relative_intensity": 1, "raman_active": true, "kinetic_energy": "O 98%", "motion": "stretches Ge–O"}, {"frequency_cm-1": 814, "symmetry": "B2 (∥ b)", "relative_intensity": 68, "raman_active": true, "kinetic_energy": "O 88%", "motion": "stretches Ge–O"}, {"frequency_cm-1": 827, "symmetry": "A1 (∥ c)", "relative_intensity": 2, "raman_active": true, "kinetic_energy": "O 85%, Ge 15%", "motion": "stretches Ge–O"}, {"frequency_cm-1": 847, "symmetry": "B1 (∥ a)", "relative_intensity": 3, "raman_active": true, "kinetic_energy": "O 79%, Ge 21%", "motion": "stretches Ge–O"}, {"frequency_cm-1": 850, "symmetry": "A2", "relative_intensity": null, "raman_active": true, "kinetic_energy": "O 83%, Ge 16%", "motion": "stretches Ge–O"}]}, "structure": {"cell": {"a": 6.89, "b": 10.643, "c": 4.765}, "sites": [["K", "4a", 0.1153, 0.2351, 0], ["Na", "4a", 0.1221, 0.9175, 0.0165], ["Ge", "4a", 0.1296, 0.5501, 0.9772], ["O", "4a", 0.0839, 0.531, 0.6031], ["O", "4a", 0.1341, 0.7078, 0.0444], ["O", "4a", 0.1633, 0.9614, 0.5352]], "relaxed_in": "r²SCAN", "starting_structure": "a calculated one from the Materials Project"}, "ground_state": {"method": "r²SCAN", "program": "dft", "energy_above_hull_meV_per_atom": 0, "magnetic_order": "none"}, "notes_on_the_results": {"notes": ["The Born charges, as means over directions and each element's atoms, are 1.18 for K, 1.06 for Na, 2.91 for Ge and −1.72 for O. A line's dipole needn't follow from the mean Born charges, since their principal values run from −2.87 to −1.15 for O."]}, "run_times": {"this_property": ["r²SCAN DFPT Γ-point phonons, permittivity and Born charges with their ground state (24 atoms, 36 k-points, further k-points of its own for the field's response): 79 s on 16 vCPUs (AMD EPYC)."]}}